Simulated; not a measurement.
{"formula": "BaCa(OH)2Cl2", "space_group": "P3m1", "property": "effective masses", "method": {"name": "r²SCAN without spin–orbit coupling or phonons, as the bare bands' conductivity masses, averaged over each edge's carriers at 300 K", "program": "The DFT code and BoltzTraP2 26.3.1", "known_error": "We have no test on bands as narrow as its holes', whose masses depend strongly on the functional, and whose real carriers often hop as small polarons, while in our tests the electrons' masses of 12 semiconductors were 8% off HSE06's."}, "notes": ["A carrier's mass is the harmonic mean over directions.", "The distance to the next band is the least at one k-point, among the states within 0.1 eV of the edge.", "The remaining notes are on the crystal's structure and ground state.", "The gap in r²SCAN is typically 20 to 30% too narrow, by our tests."], "structure": {"cell": {"a": 4.164, "c": 10.011}, "sites": [["Ba", "1a", 0, 0, 0], ["Ca", "1b", "1/3", "2/3", 0.4993], ["O", "1c", "2/3", "1/3", 0.0848], ["O", "1c", "2/3", "1/3", 0.552], ["H", "1c", "2/3", "1/3", 0.1813], ["H", "1c", "2/3", "1/3", 0.6484], ["Cl", "1a", 0, 0, 0.3279], ["Cl", "1b", "1/3", "2/3", 0.7919]], "relaxed_in": "r²SCAN", "starting_structure": "a calculated one from the Open Quantum Materials Database"}, "values": {"electron_mass_mₑ": 0.45, "electron_masses_by_direction_mₑ": {"in the ab plane": 0.43, "along c": 0.48}, "electron_density_of_states_mass_mₑ": 0.44, "effective_density_of_conduction_states_at_300_K_per_cm3": 7.4e+18, "conduction_bottom_at": "Γ", "distance_to_the_next_conduction_band_eV": 0.59, "hole_mass_mₑ": 10, "hole_masses_by_direction_mₑ": {"in the ab plane": 13, "along c": 7.1}, "hole_density_of_states_mass_mₑ": 13, "effective_density_of_valence_states_at_300_K_per_cm3": 1.2e+21, "valence_top_at": "K", "distance_to_the_next_valence_band_eV": 0.0}, "ground_state": {"method": "r²SCAN", "program": "dft", "energy_above_hull_meV_per_atom": 74, "magnetic_order": "none"}, "run_times": {"this_property": ["r²SCAN single point with band energies, 2 runs (8 atoms, 72 k-points): 14 s (bands at 52 k-points) and 15 s (bands at 50 k-points) on 4 vCPUs (Intel Xeon).", "r²SCAN single point with band energies, 3 runs (8 atoms, 72 k-points): from 7 s (bands at 320 k-points) to 9 s (bands at 220 k-points) on 16 vCPUs (Intel Xeon), summing to 24 s.", "BoltzTraP2, band interpolation and Boltzmann transport (8 atoms, 5 bands, 282 irreducible k-points): 8 s on 4 vCPUs (AMD EPYC).", "Together these used 8.9 vCPU-minutes."]}}